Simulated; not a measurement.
{"formula": "MgSc2NbN4", "space_group": "P2/m", "property": "optical response and colour of a metal", "method": {"name": "r²SCAN", "program": "dft", "known_error": "In our tests on 21 metals, its reflectance near 633 nm missed the measured one by 4 percentage points in the median, but by 19 to 28 in copper, TiN and AuAl₂, and in an earlier test by 38 in VN."}, "notes": ["The spectrum is that of independent particles, without local fields or spin–orbit coupling. The free electrons' damping isn't calculated, but taken as 0.1 eV. The transitions between bands are smeared by 0.1 eV, and their lifetimes, which would smooth peaks and dips, are left out.", "A reflectance is a flat surface's at normal incidence, and the colour is that of its mirror reflection in daylight. They and ε are means over polarisations. The film is free-standing and has that mean ε, and the sunlight is AM1.5G. The sphere is far smaller than the wavelength, and a value for a range is a mean over photon energy. The dip is the lowest clear local minimum from 390 to 750 nm, and its place is only rough.", "The lowest plasmon is taken as the first energy at which ε₁ rises through zero with an ε₂ under 2, or under 5 if that zero is sharp. The strongest peak of energy loss can lie far higher."], "values": {"unscreened_plasma_energy_of_free_electrons_eV": 4.44, "least_unscreened_plasma_energy_over_polarisations_eV": 3.89, "polarisation_of_plasmon_and_onset": "in the direction in which the crystal conducts best", "lowest_plasmon_eV": 1.78, "interband_onset_eV": null, "width_of_clear_window_above_plasmon_eV": 0.59, "reflectance_percent": {"450 nm": 29, "550 nm": 20, "633 nm": 16, "650 nm": 15}, "permittivity_at_633_nm": {"ε1": 3.9, "ε2": 1.8}, "dip_in_reflectance": {"wavelength_nm": 660, "reflectance_percent": 15}, "interband_ε2": {"0.5 eV": 2.7, "0.75 eV": 0.66, "1 eV": 0.34, "1.25 eV": 0.24, "1.5 eV": 1.9, "2 eV": 1.4, "3 eV": 6.8, "5 eV": 5.9}, "colour_CIELAB": {"L*": 52, "a*": -3, "b*": -15, "C*": 15}, "sunlight_absorbed_by_an_opaque_piece_percent": 58, "daylight_through_a_10_nm_film_percent": 77, "width_of_hyperbolic_range_eV": 0.46, "absorption_of_a_small_sphere_in_water_um2_per_um3": {"400 to 700 nm": 7.7, "700 to 1350 nm": 22}, "mean_interband_ε2_from_800_to_2500_nm": 0.8}, "structure": {"cell": {"a": 5.404, "b": 3.128, "c": 5.416, "beta": 108.98}, "sites": [["Mg", "1a", 0, 0, 0], ["Sc", "1e", 0.5, 0.5, 0], ["Sc", "1g", 0.5, 0, 0.5], ["Nb", "1f", 0, 0.5, 0.5], ["N", "2m", 0.2449, 0, 0.7445], ["N", "2n", 0.2433, 0.5, 0.2604]], "relaxed_in": "r²SCAN", "starting_structure": "a calculated one from the Alexandria database"}, "ground_state": {"method": "r²SCAN", "program": "dft", "energy_above_hull_meV_per_atom": 32, "magnetic_order": "none"}, "notes_on_the_results": {"notes": ["The free electrons' plasma energy is 4.44 eV (5.1 along b, 4.2 at 12° from a and 3.9 at 31° from c). The plasmon is given for light polarised in the direction in which the crystal conducts best. With the transitions between bands, the lowest plasmon lies at 1.78 eV, where that polarisation's ε₁ rises through zero and ε₂, with the free electrons' part, is 0.58.", "Up to 8 eV, the mean ε₂ of the transitions between bands has local peaks of 2.6 at 1.7 eV, 7.1 at 3.4 eV and 8.8 at 6.6 eV. For light polarised in the direction in which the crystal conducts best, the ε₂ of the transitions between bands is already over 1 at 0.3 eV, the lowest energy that is looked at, so no onset is given. But it falls under 1 higher up. Counting only energies below 5 eV, it stays there longest from 0.58 eV, and that stretch ends at 2.37 eV. It stays under 1 from the plasmon up to 2.37 eV, which is a clear window of 0.59 eV.", "At 633 nm, by axis, ε is 1.9 + 0.45i along b, 2.4 + 4.6i at 53° from c and 7.4 + 0.36i at 34° from a. Depending on the polarisation, the reflectance runs from 3 to 23%, a contrast of 20 points.", "Between 0.5 and 5 eV, a small sphere of it in water absorbs with its most prominent peak at 1.52 eV, where its cross-section for each volume is 64 μm² per μm³ and ε is −3.6 + 0.89i for the polarisation that absorbs most. The sphere's plasmon needs ε₁ near −3.5 and a small ε₂.", "From 1.26 eV to 1.72 eV the crystal is hyperbolic: ε₁ is negative for one polarisation and positive for another, and in both larger in size than ε₂. The loss matters least at 1.49 eV, where ε is −4.1 + 0.94i along b and 2.6 + 0.60i at 31° from c. Its lower end is set by the positive ε₁, and just beyond it ε is 1.2 + 1.2i at 53° from a. Its upper end is set by the negative ε₁, and just beyond it ε is −0.60 + 0.63i along b."]}, "run_times": {"this_property": ["r²SCAN single point with independent-particle optics (8 atoms, 686 k-points, 79 bands, k·p interpolation between the k-points): 67 s on 4 vCPUs (AMD EPYC)."]}}